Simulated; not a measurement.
{"formula": "CsBiGeS4", "space_group": "P2_1/c", "property": "refractive index and optical absorption", "method": {"name": "r²SCAN with spin–orbit coupling, by independent particles, with the shift that would give HSE06's gap without the coupling, and without excitons, local fields or phonons", "program": "dft", "known_error": "In our tests it missed 15 measured gaps of compounds of Tl, Pb or Bi by 0.4 eV on average, mostly too low, and eight refractive indices were 4% too high."}, "notes": ["Each transition is smeared by 0.1 eV, which limits how well an onset is placed.", "The remaining notes are on the crystal's structure and ground state.", "Without spin–orbit coupling, the gap in r²SCAN+rVV10 of a compound of Pb, Bi or Po can be far wider than the real one, as it is in PbTe and Bi₂Te₃.", "With spin–orbit coupling a gap in r²SCAN+rVV10 is usually too narrow, so it needn't be nearer the real one than the gap without."], "values": {"refractive_index_at_long_wavelengths": 2.53, "electronic_permittivity": 6.41, "refractive_index_at_589_nm": 2.85, "refractive_index_at_589_nm_by_polarisation": {"nearly perpendicular to the ab plane": 2.69, "along b": 2.91, "at 10° from a": 2.94}, "birefringence_at_long_wavelengths": 0.142, "birefringence_at_589_nm": 0.247, "abbe_number": null, "onset_of_direct_absorption_at_1_per_μm_eV": 2.39, "onset_above_band_gap_eV": 0.19, "onset_of_direct_absorption_at_10_per_μm_eV": 2.67, "direct_absorption_at_589_nm_per_μm": 0, "efficiency_of_an_ideal_solar_cell_0.5_μm_thick_by_direct_absorption_percent": 13.1}, "structure": {"cell": {"a": 6.543, "b": 6.847, "c": 18.995, "beta": 111.41}, "sites": [["Cs", "4e", 0.2103, 0.2523, 0.4667], ["Bi", "4e", 0.3166, 0.7054, 0.2766], ["Ge", "4e", 0.1228, 0.2267, 0.6621], ["S", "4e", 0.1471, 0.1689, 0.7806], ["S", "4e", 0.2267, 0.7547, 0.4096], ["S", "4e", 0.3127, 0.5157, 0.1402], ["S", "4e", 0.3007, 0.008, 0.1496]], "relaxed_in": "r²SCAN+rVV10", "starting_structure": "a measured one from the Crystallography Open Database"}, "ground_state": {"method": "r²SCAN+rVV10", "program": "dft", "energy_above_hull_meV_per_atom": 0, "magnetic_order": "none"}, "notes_on_the_results": {"notes": ["Every transition is moved up by 0.49 eV, which without the coupling would make the least direct gap 2.76 eV, as in HSE06. The coupling narrows r²SCAN's least direct gap by 0.36 eV, to 1.90 eV, which the shift makes 2.39 eV. It narrows r²SCAN's band gap by 0.37 eV, and the same change turns the 2.58 eV in HSE06 into 2.21 eV.", "The polarisations' onsets lie close together: their spread, from where one reaches 1 per μm to where all do, is 0.02 eV.", "Up to 9 eV, the mean ε₂, smoothed, has peaks of 6.0 at 3.4 eV and 7.5 at 5.1 eV.", "The mean index rises by 0.4272 from 656 to 486 nm, for an Abbe number of 4.3, which doesn't count, since the crystal absorbs at or near those wavelengths.", "Sunlight (AM1.5G) offers 10.5 mA/cm² above the band gap of 2.21 eV, of which a film 500 nm thick on a mirror, with no reflection at its front, absorbs 7.5 by direct transitions. With only the radiative loss of a perfect absorber with that gap, a film's efficiency would be 13.1%.", "Without the coupling, by the same functional and shift, absorption would reach 1 per μm at 2.89 eV, which is 0.31 eV above its band gap of 2.58 eV; the spread between polarisations would be 0.52 eV; the index at 589 nm would be 2.66; the Abbe number would be 9.4; a film's efficiency would be 5.5%."]}, "run_times": {"this_property": ["r²SCAN single point (28 atoms, 12 k-points): 18 s on 4 vCPUs (Intel Xeon).", "r²SCAN single point (28 atoms, 60 k-points): 11 s on 16 vCPUs (AMD EPYC).", "r²SCAN single point with band energies, 2 runs (28 atoms, 12 k-points): 23 s (bands at 27 k-points) and 27 s (bands at 58 k-points) on 16 vCPUs.", "HSE06 single point with band energies (28 atoms, 12 k-points, bands at 7 k-points): 35 s on 32 vCPUs (AMD EPYC).", "r²SCAN+SOC single point with band energies (28 atoms, 12 k-points, with a search for the band edges over many further k-points): 36 s on 16 vCPUs (AMD EPYC).", "r²SCAN+SOC single point with independent-particle optics (28 atoms, 24 k-points, 192-point k-mesh for the optics, 280 empty bands): 57 min on 32 vCPUs (AMD EPYC).", "r²SCAN single point with independent-particle optics, 2 runs (28 atoms, 24 k-points, 140 empty bands): 5.3 min (192-point k-mesh for the optics) and 11 min on 16 vCPUs (AMD EPYC).", "Together these used 35 vCPU-hours."]}}